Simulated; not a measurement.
{"formula": "Sc4Rh", "space_group": "I4/m", "property": "relaxed structure and formation energy", "method": {"name": "r²SCAN", "program": "dft", "known_error": "On alloys and other crystals with few anions or none in our tests, it missed measured formation enthalpies by 0.05 eV per atom and volumes by 1.5% on average. Its competing phases and elements may have used any of our builds. Put on one zero, their energies agreed within 0.13 meV per atom in nine of ten, but about one magnetic run in fifty ended in another state."}, "notes": ["A learned potential took the relaxation's first steps, and DFT finished it. No distortion of lower symmetry was looked for, except any that an order of spins or orbitals brings, so the crystal may be unstable against one.", "The hull is built from a list of measured and predicted phases of these elements, in the same method. Most of those were relaxed by a learned potential and then loosely by DFT, which in a few left the potential's cell as it was.", "In our tests the cohesive energies of 22 transition metals missed by 0.4 eV per atom on average, and a compound carries its elements' errors in proportion.", "The states at the Fermi level are averaged over about 0.1 eV.", "The formation energy is relative to hcp Sc (ferromagnetic in r²SCAN, unlike the real metal; the moments lower that metal by about 40 meV per Sc atom) and fcc Rh.", "Our list of phases has no other structure of this formula, so none was compared."], "caution": "Some of these results are doubtful; see the notes after them.", "structure": {"cell": {"a": 8.063, "c": 3.322}, "sites": [["Sc", "8h", 0.2361, 0.422, 0], ["Rh", "2a", 0, 0, 0]], "relaxed_in": "r²SCAN", "before_relaxation": {"source": "a calculated one from the Alexandria database", "space_group": "I4/m", "cell": {"a": 8.01, "c": 3.341}, "sites": [["Sc", "8h", 0.2343, 0.418, 0], ["Rh", "2a", 0, 0, 0]]}}, "values": {"formation_energy_eV_per_atom": -0.413, "energy_above_hull_meV_per_atom": 46, "cohesive_energy_eV_per_atom": 4.72, "band_gap_eV": 0.0, "states_at_fermi_level_per_eV_per_atom": 0.79, "unenhanced_sommerfeld_coefficient_mJ_per_K2_per_mol_of_atoms": 1.87, "density_g_per_cm3": 4.35, "volume_Å3_per_atom": 21.6, "magnetic_order": "antiferromagnetic", "kind_of_order_is_decided_in_this_method": true, "net_moment_μB_per_formula_unit": 0.0, "dimensions_of_bonding": 3, "is_polar": false, "nearest_neighbours_Å": {"Sc–Rh": 2.77}, "neighbours": {"Sc": "2 Rh at 2.77 Å (74° apart) and 10 Sc at 3.14 to 3.32 Å [distorted anticuboctahedron]", "Rh": "8 Sc at 2.77 Å [cube]"}, "shortest_distances_of_other_pairs_Å": {"Rh–Rh": 3.32}, "lowest_mixture_of_other_formulas": [{"formula": "Sc57Rh13", "space_group": "Pm-3", "share_of_atoms": 0.824, "formation_energy_eV_per_atom": -0.427, "structure_is_from": "the Materials Project"}, {"formula": "Sc11Rh4", "space_group": "Fm-3m", "share_of_atoms": 0.176, "formation_energy_eV_per_atom": -0.601, "structure_is_by_analogy": true}], "energy_above_that_mixture_meV_per_atom": 46}, "notes_on_the_results": {"notes": ["The relaxed crystal is itself among the listed phases, one from Alexandria.", "Only some starts reach its moments, and DFT often gives such a metal moments that the real one lacks, so this one's may not be real."]}, "run_times": {"relaxation_and_ground_state": ["The learned potential PET-MAD, first guess at the structure, which DFT may not use (5 atoms): 15 s on 4 vCPUs (Intel Xeon).", "r²SCAN single point, 8 runs (5 atoms): from 8 s (648 k-points, light settings) to 24 s (648 k-points, spin-polarised, light settings) on 4 vCPUs (AMD EPYC), summing to 2.2 min.", "r²SCAN single point, 11 runs (spin-polarised): from 7 s to 32 s (both of those: 10 atoms, 324 k-points, light settings) on 16 vCPUs (AMD EPYC), summing to 2.6 min.", "r²SCAN relaxation, 4 runs (spin-polarised, 5 steps): from 17 s (5 atoms, 375 k-points) to 49 s (10 atoms, 540 k-points) on 16 vCPUs (AMD EPYC), summing to 1.7 min.", "r²SCAN single point with band energies (10 atoms, 540 k-points, bands at 136 k-points, spin-polarised): 28 s on 16 vCPUs (AMD EPYC).", "Together these used 87 vCPU-minutes."]}}